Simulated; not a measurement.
{"material": "amorphous C₄₈N₂₂Si₁₆H₁₄ at 2.307 g/cm³", "family": "covalent amorphous films", "design": {"base": "C", "second": "N", "second_percent": 22, "third": "H", "third_percent": 14, "fourth": "Si", "fourth_percent": 16, "packing": 76}, "nominal_atomic_percent": {"C": 48.0, "H": 14.0, "N": 22.0, "Si": 16.0}, "method": "One cell of this glass, which learned potentials quenched from the melt and DFT then relaxed. One cell's values scatter about the glass's. Springs hindered gas molecules from forming while it was hot, and where there is Si they also hinder any O from bonding to C or H. The density is an input. So fast a quench leaves far more dangling bonds than a real film has, and the composition may really crystallise or unmix. VASP then calculated the cells in r²SCAN+rVV10 at one k-point, without spin. A cell counts as relaxed if no force is over 0.15 eV/Å. A learned potential proposes how the ions follow a strain or a field, and directions in which it slides are pinned. That can leave one cell's modulus a fifth too high. The moduli are Voigt's averages, an upper bound. Neighbours are counted within 0.4 Å of the sum of their covalent radii but not across four-membered rings, and their means are over the atoms other than hydrogen. The mean bond length averages each kind of bond's median, and leaves out bonds to hydrogen. The formation energy is from the elements' crystals and molecules, whose runs had their own cutoff and k-meshes, with no correction. The electrons' responses are plain r²SCAN's. The spectrum is of independent electrons on a finer mesh, with the empty bands raised by HSE06's shift. The index is at 633 nm, from ε∞ in a finite field, with that spectrum's dispersion. A defect's absorption can pull a cell's index below √ε∞.", "check_against_measurements": {"summary": "Against measurements on deposited films, at their measured densities, this method's mean error, and its root-mean-square error in a change, were: Young's modulus 15% high and 31% (9 cases, and 4 with no value); index 31% high and 76% (10 cases, and 7 with no value); dielectric constant κ 4% low and 23% (13 cases, and 1 with no value). Over amorphous materials of all sorts, they were 1% high and 2% for 50 bond lengths, and 1% high and 13% for 53 coordination numbers. The index did no better than predicting no change. No formation energy or thermal conductivity was compared.", "properties": {"Young's modulus": {"bar": "missed, with an error in a change of 31%, against a bar of 22% and 143% for predicting no change", "least_change_taken_as_resolved": "37%"}, "dielectric constant κ": {"bar": "missed, with an error in a change of 23%, against a bar of 15% and 40% for predicting no change", "least_change_taken_as_resolved": "27%"}, "mean bond length": {"bar": "missed, with an error in a change of 2.7% among films, against a bar of 2% and 22% for predicting no change", "least_change_taken_as_resolved": "4%"}, "mean coordination number": {"bar": "missed, with an error in a change of 13% (15% among films), against a bar of 10% and 69% for predicting no change", "least_change_taken_as_resolved": "17%"}}, "failed": {"refractive index": "an error in a change of 76%, against a bar of 3.5% and 18% for predicting no change"}}, "atoms_in_the_cell": {"C": 53, "H": 15, "N": 25, "Si": 18}, "density_g_per_cm3": 2.307, "youngs_modulus_gpa": 161.839, "mean_coordination": 3.156, "mean_bond_length_angstrom": 1.587, "formation_energy_ev_per_atom": -0.154, "pressure_gpa": 1.462, "bulk_modulus_gpa": 121.334, "shear_modulus_gpa": 63.332, "hse06_gap_between_levels_at_gamma_ev": 0.761, "failures": ["It gave no response to a field. Its gap in r²SCAN is under 0.25 eV, which is too narrow for a finite field."], "structure_from_the_learned_potential": {"cubic_cell_side_angstrom": 10.276, "positions_angstrom": {"C": [[7.497, 5.218, 4.726], [1.503, 8.343, 1.556], [6.705, 4.085, 4.418], [6.093, 8.946, 3.988], [1.275, 4.792, 4.485], [4.563, 10.086, 2.632], [7.806, 7.644, 4.996], [2.914, 6.971, 3.803], [3.144, 1.841, 9.666], [3.561, 8.878, 0.176], [8.077, 0.607, 2.081], [5.908, 9.911, 3.038], [0.517, 3.644, 4.933], [4.306, 0.937, 9.224], [0.865, 7.845, 2.71], [8.551, 2.508, 4.82], [7.223, 9.018, 4.937], [9.681, 6.203, 4.711], [2.261, 2.269, 4.014], [4.071, 1.074, 2.986], [8.894, 0.363, 10.049], [3.136, 3.369, 4.13], [0.963, 0.329, 9.739], [0.738, 6.052, 4.346], [5.618, 6.689, 4.514], [8.869, 5.035, 4.76], [3.481, 10.126, 9.921], [3.664, 8.965, 2.569], [7.316, 6.175, 1.846], [7.225, 2.808, 4.231], [3.438, 5.754, 4.178], [5.339, 4.297, 4.226], [5.745, 1.282, 9.406], [4.495, 3.219, 3.939], [6.981, 6.517, 4.785], [5.001, 2.033, 3.48], [2.631, 4.635, 4.321], [3.851, 8.007, 3.537], [4.61, 8.427, 7.877], [6.421, 1.854, 3.53], [4.817, 5.572, 4.304], [10.167, 0.786, 0.194], [6.875, 0.701, 2.92], [2.686, 1.191, 3.309], [1.507, 7.083, 3.672], [9.383, 3.734, 4.781], [9.159, 7.471, 4.945], [3.578, 9.18, 7.308], [5.132, 7.935, 4.141], [2.809, 8.709, 1.439], [7.783, 0.59, 0.558], [2.344, 0.746, 9.988], [6.423, 0.633, 0.116]], "H": [[9.836, 8.316, 5.028], [5.752, 0.058, 0.752], [0.773, 4.039, 1.411], [2.512, 5.5, 1.89], [10.066, 7.757, 2.662], [9.076, 1.696, 4.306], [7.997, 9.683, 4.544], [2.733, 3.9, 2.046], [9.595, 3.63, 2.191], [8.726, 1.466, 2.268], [2.032, 0.341, 3.163], [8.683, 9.992, 2.281], [1.076, 6.353, 0.008], [0.895, 8.384, 0.665], [0.054, 1.491, 0.991]], "N": [[1.305, 7.264, 7.588], [0.671, 9.696, 8.727], [10.024, 3.956, 1.336], [1.085, 9.954, 6.114], [6.0, 8.592, 7.581], [2.834, 1.802, 6.893], [5.199, 4.451, 0.434], [1.089, 2.315, 4.774], [2.995, 3.164, 9.42], [9.583, 5.116, 7.611], [0.065, 2.284, 7.19], [7.651, 3.0, 7.63], [6.832, 5.739, 7.558], [8.698, 7.885, 8.303], [4.92, 3.579, 7.477], [3.264, 6.097, 9.428], [7.935, 4.972, 9.857], [0.123, 6.241, 9.951], [4.058, 6.251, 6.882], [8.297, 0.232, 7.189], [2.015, 4.498, 7.365], [6.046, 7.053, 9.775], [2.497, 4.624, 1.377], [8.497, 6.227, 1.894], [5.684, 0.976, 6.722]], "Si": [[1.262, 1.305, 6.251], [9.33, 5.266, 0.551], [6.098, 2.288, 7.849], [6.999, 7.357, 8.339], [8.019, 4.608, 8.16], [10.079, 6.709, 8.313], [3.595, 4.609, 0.056], [4.365, 7.497, 9.511], [4.045, 0.623, 7.282], [2.629, 6.097, 7.766], [6.752, 9.872, 6.609], [1.7, 9.012, 7.366], [3.182, 3.276, 7.683], [0.436, 3.979, 6.974], [8.707, 1.901, 6.779], [6.388, 5.525, 0.258], [5.257, 5.226, 7.221], [9.157, 9.639, 8.481]]}}, "structure_relaxed_by_dft": {"cubic_cell_side_angstrom": 10.276, "positions_angstrom": {"C": [[7.514, 5.205, 4.765], [1.458, 8.407, 1.572], [6.724, 4.063, 4.445], [6.116, 8.93, 3.965], [1.274, 4.751, 4.454], [4.577, 10.062, 2.604], [7.83, 7.638, 4.999], [2.926, 6.926, 3.759], [3.144, 1.861, 9.666], [3.529, 8.901, 0.148], [8.108, 0.611, 2.091], [5.927, 9.878, 3.02], [0.509, 3.585, 4.741], [4.307, 0.978, 9.195], [0.852, 7.869, 2.728], [8.566, 2.481, 4.836], [7.244, 9.012, 4.918], [9.693, 6.186, 4.706], [2.285, 2.244, 3.964], [4.088, 1.041, 2.951], [8.872, 0.367, 10.052], [3.154, 3.343, 4.134], [0.945, 0.337, 9.753], [0.746, 6.026, 4.326], [5.62, 6.68, 4.53], [8.89, 5.026, 4.791], [3.44, 10.147, 9.863], [3.681, 8.926, 2.53], [7.323, 6.257, 1.904], [7.243, 2.793, 4.234], [3.446, 5.729, 4.199], [5.356, 4.276, 4.253], [5.753, 1.292, 9.428], [4.52, 3.185, 3.957], [7.0, 6.506, 4.794], [5.014, 1.997, 3.497], [2.645, 4.597, 4.336], [3.872, 7.965, 3.488], [4.615, 8.46, 7.875], [6.441, 1.833, 3.533], [4.829, 5.549, 4.334], [10.17, 0.753, 0.23], [6.897, 0.69, 2.926], [2.695, 1.175, 3.244], [1.508, 7.058, 3.648], [9.408, 3.713, 4.792], [9.179, 7.466, 4.95], [3.58, 9.2, 7.31], [5.135, 7.913, 4.144], [2.776, 8.734, 1.418], [7.774, 0.554, 0.574], [2.324, 0.771, 9.943], [6.397, 0.614, 0.145]], "H": [[9.86, 8.313, 5.022], [5.71, 0.035, 0.756], [0.765, 4.059, 1.43], [2.595, 5.414, 1.993], [10.046, 7.823, 2.718], [9.107, 1.674, 4.322], [8.022, 9.68, 4.532], [2.705, 3.79, 1.991], [9.545, 3.512, 2.09], [8.722, 1.501, 2.265], [2.016, 0.35, 3.064], [8.744, 10.013, 2.308], [1.078, 6.391, 0.038], [0.816, 8.48, 0.702], [0.064, 1.446, 1.041]], "N": [[1.288, 7.273, 7.582], [0.646, 9.676, 8.722], [10.013, 3.997, 1.338], [1.102, 9.966, 6.085], [6.013, 8.612, 7.584], [2.83, 1.817, 6.853], [5.181, 4.493, 0.443], [1.079, 2.291, 4.685], [2.98, 3.203, 9.406], [9.564, 5.139, 7.678], [0.07, 2.307, 7.159], [7.659, 3.011, 7.648], [6.815, 5.747, 7.572], [8.68, 7.898, 8.321], [4.927, 3.569, 7.477], [3.243, 6.122, 9.439], [7.919, 5.0, 9.888], [0.122, 6.275, 9.982], [4.036, 6.227, 6.896], [8.308, 0.238, 7.162], [2.0, 4.501, 7.353], [6.043, 7.077, 9.792], [2.492, 4.593, 1.404], [8.509, 6.309, 1.889], [5.705, 0.989, 6.701]], "Si": [[1.273, 1.318, 6.206], [9.32, 5.306, 0.576], [6.106, 2.281, 7.871], [6.981, 7.366, 8.344], [7.985, 4.622, 8.194], [10.074, 6.756, 8.353], [3.569, 4.622, 0.062], [4.358, 7.52, 9.519], [4.058, 0.647, 7.248], [2.612, 6.115, 7.77], [6.761, 9.882, 6.587], [1.681, 9.039, 7.374], [3.19, 3.276, 7.676], [0.413, 3.986, 7.171], [8.693, 1.907, 6.775], [6.376, 5.561, 0.286], [5.25, 5.216, 7.199], [9.144, 9.66, 8.483]]}}, "run_times": ["melt and quenches on learned NEPs in LAMMPS, and an anneal on PET-MAD-S 1.6, 6 runs (110 to 112 atoms): 4,002 to 4,963 s each on 4 vCPUs (AMD EPYC).", "r²SCAN+rVV10 relaxation in VASP, 5 runs (110 to 112 atoms): 333 to 860 s each on 16 vCPUs (AMD EPYC, Intel Xeon).", "r²SCAN response to a field in VASP, 2 runs (111 to 112 atoms): 1,338 to 2,068 s each on 16 vCPUs (AMD EPYC).", "r²SCAN response to a field in VASP (again, by damped steps, as the Born charges had missed their sum rule) (111 atoms): 7,340 s on 16 vCPUs (AMD EPYC).", "r²SCAN+rVV10 force constants in VASP (111 atoms): 674 s on 16 vCPUs (AMD EPYC).", "r²SCAN+rVV10 elastic constants in VASP, 5 runs (110 to 112 atoms): 489 to 1,295 s each on 16 vCPUs (AMD EPYC, Intel Xeon).", "HSE06 levels in VASP, 4 runs (110 to 112 atoms): 98 to 548 s each on 16 vCPUs (AMD EPYC).", "r²SCAN optical spectrum in VASP, 4 runs (110 to 112 atoms): 243 to 468 s each on 16 vCPUs (AMD EPYC, Intel Xeon).", "r²SCAN response to a field in VASP (again, by damped steps, as the Born charges had missed their sum rule), with no result: 8,709 s on 16 vCPUs (Intel Xeon).", "r²SCAN response to a field in VASP, with no result, 2 runs: 37 to 4,672 s each on 16 vCPUs (AMD EPYC, Intel Xeon)."]}